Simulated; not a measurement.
{"formula": "IrPdZn5", "space_group": "P4/mmm", "property": "electric field gradients and quadrupole couplings", "method": {"name": "r²SCAN", "program": "our DFT code", "known_error": "These runs use's own PAW data, which differ from the ground state's."}, "notes": ["The gradients are for atoms at rest. Vzz is the tensor's principal value of largest size. A coupling is the size of eQVzz/h, for the isotope's tabulated quadrupole moment Q (Stone, IAEA, INDC(NDS)-0833, 2021). A site's number counts its element's sites in the structure's order.", "Spin–orbit coupling is left out, which can move the gradients at and beside Ir. In our tests it moved some heavy elements' by next to nothing, and Bi's in Bi₂Se₃ by over half."], "caution": "Some of these results are doubtful; see the notes after them.", "structure": {"cell": {"a": 4.364, "c": 5.557}, "sites": [["Ir", "1a", 0, 0, 0], ["Pd", "1d", 0.5, 0.5, 0.5], ["Zn", "1b", 0, 0, 0.5], ["Zn", "4i", 0, 0.5, 0.2341]], "relaxed_in": "r²SCAN", "starting_structure": "a calculated one from the Alexandria database"}, "values": {"sites": {"Ir": {"Vzz_1e21_V_per_m2": 0.53, "asymmetry": 0.0, "Vzz_axis": "along c (towards a neighbouring Zn)", "isotope": "191Ir", "quadrupole_coupling_size_MHz": 10.4, "highest_NQR_line_MHz": 5.18}, "Pd": {"Vzz_1e21_V_per_m2": 2.63, "asymmetry": 0.0, "isotope": "105Pd", "quadrupole_coupling_size_MHz": 42.0, "highest_NQR_line_MHz": 12.6}, "Zn1": {"Vzz_1e21_V_per_m2": -5.45, "asymmetry": 0.0, "isotope": "67Zn", "quadrupole_coupling_size_MHz": 16.1, "highest_NQR_line_MHz": 4.82}, "Zn2": {"Vzz_1e21_V_per_m2": 5.0, "asymmetry": 0.71, "isotope": "67Zn", "quadrupole_coupling_size_MHz": 14.7, "highest_NQR_line_MHz": 4.09}}}, "ground_state": {"method": "r²SCAN", "program": "our DFT code", "energy_above_hull_meV_per_atom": 98, "magnetic_order": "none"}, "notes_on_the_results": {"notes": ["At Ir, a coarser mesh of k-points changes the gradient by 14%.", "By Löwdin's projections in our DFT code, Ir's d orbitals hold 8.69 electrons, and dxy + dx²−y² − (dxz + dyz)/2 − dz² is +0.11, with z along the axis of Vzz. These counts move charge from anions to cations, so they compare only between sites with like neighbours, and to about 0.03 electron. A positive imbalance makes Vzz more positive, but uneven p orbitals, which aren't counted, often outweigh it.", "The gradient at Pd is what is left of large parts that cancel. In our repeats of gradients over 0.3 × 10²¹ V/m² that passed our other checks, our DFT code's and VASP's sizes differed by over a quarter at 3 of 36 sites of Pd.", "The gradient at Ir is less sure than the known error says.", "At Pd, Zn1 and Zn2, a coarser mesh of k-points may change the gradient by up to a quarter, or by 0.04 × 10²¹ V/m² where it is small."]}, "run_times": {"this_property": ["Our DFT code, r²SCAN single point with electric field gradients (7 atoms, 3,718 k-points): 50 s on 4 vCPUs (Intel Xeon).", "Our DFT code, r²SCAN single point with electric field gradients on a coarser k-mesh as a check (7 atoms, 1,728 k-points): 15 s on 4 vCPUs (Intel Xeon).", "Our DFT code, r²SCAN single point (7 atoms, 768 k-points): 24 s on 4 vCPUs (Intel Xeon).", "Together these used 5.9 vCPU-minutes."]}}